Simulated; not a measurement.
{"formula": "PtCu8Au2", "space_group": "Immm", "property": "orbital make-up of the electronic states", "method": {"name": "r²SCAN, with Löwdin's projections of the states", "program": "our DFT code", "known_error": "In our tests on 61 crystals, our DFT code and VASP agreed within 0.05 eV on a centre and 1 point on a share nine times in ten, but another choice of orbitals often changes a share by 10 to 60% of itself, and typically moves a centre by 0.1 eV, or by 0.3 for an early metal's d and 0.7 for a metal's p."}, "notes": ["Our DFT code projects the states on free atoms' orbitals, made orthogonal by Löwdin's method, and our own script averages over energy, so counts and shares are approximate.", "A shell's centre is the mean energy of the middle 80% of its filled states, over all its element's atoms, and its marks are the means around their 10% and 90% points. Its count includes its share of the bonds, so a formally empty shell has one too.", "Energies are from the Fermi level, and states are counted down to −12 eV. A shell may have gaps between its marks, so its centre is a mean and needn't be a level. Weight in a distant band can pull a mark far out, and the centre too.", "Densities of states are of both spins, and are converged to about 5%, except beside narrow peaks and in dips. Those at the Fermi level are averaged over about 0.1 eV, so beside a steep edge they take in its tail.", "These states are calculated without spin–orbit coupling, which would split Au 5d and Pt 5d."], "caution": "Some of these results are doubtful; see the notes after them.", "structure": {"cell": {"a": 3.65, "b": 7.75, "c": 10.548}, "sites": [["Pt", "2a", 0, 0, 0], ["Cu", "4h", 0, 0.2678, 0.5], ["Cu", "4j", 0.5, 0, 0.1749], ["Cu", "8l", 0, 0.2447, 0.1686], ["Au", "4i", 0, 0, 0.3575]], "relaxed_in": "r²SCAN", "starting_structure": "a calculated one from the Alexandria database"}, "values": {"filled_shells": {"Pt 5d": {"electrons_per_atom": 9.3, "centre_eV": -3.4, "lower_mark_eV": -5.5, "upper_mark_eV": -1.0}, "Cu 3d": {"electrons_per_atom": 9.8, "centre_eV": -2.73, "lower_mark_eV": -4.5, "upper_mark_eV": -1.5}, "Au 5d": {"electrons_per_atom": 9.8, "centre_eV": -4.71, "lower_mark_eV": -6.0, "upper_mark_eV": -2.2}}, "states_at_the_fermi_level_per_eV_per_atom": 0.3, "mean_states_per_eV_per_atom_in_ranges_from_the_fermi_level": {"−1.5 to 0 eV": 0.7, "−0.3 to 0 eV": 0.31, "0 to 0.3 eV": 0.31, "0 to 1.5 eV": 0.29}, "shares_at_the_fermi_level_percent": {"Cu 3d": 27, "Pt 5d": 10, "Au 5d": 4, "the rest": 59}, "states_at_the_fermi_level_per_eV_per_atom_of_its_element": {"Pt 5d": 0.32, "Cu 3d": 0.11, "Au 5d": 0.072}}, "ground_state": {"method": "r²SCAN", "program": "our DFT code", "energy_above_hull_meV_per_atom": 82, "magnetic_order": "none"}, "notes_on_the_results": {"notes": ["Within 1.5 eV of the Fermi level the density of states, per eV and atom and averaged over about 0.1 eV, is highest (1.84) at the lower end of that range. Within 1.5 eV of the Fermi level it is lowest (0.28) at +1.05 eV.", "The rest of the states lies in shells that aren't named, such as most elements' outer s, or in no orbital, as between the atoms. At the Fermi level it is so large that the named shells are a poor description. Most metals' empty p shells aren't projected on, so their neighbours' counts and shares take in part of that weight."]}, "run_times": {"this_property": ["Our DFT code, r²SCAN single point with density of states (11 atoms, 11×11×11 k-mesh, 20×20×20 k-mesh for the density of states): 2.6 min on 16 vCPUs (Intel Xeon)."]}}